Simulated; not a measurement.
{"material": "Os(0001) on YOF(0001) (rhombohedral oxyfluoride structure)", "family": "metal films on oxides and halides", "design": {"metal": "Os(0001)", "substrate": "YOF(0001)"}, "interface": "Os(0001) on YOF(0001) (rhombohedral oxyfluoride structure)", "metal_structure": "hcp", "model": "A clean film on a clean face, at 0 K. It is strained to a common cell with at least six of its atoms to a layer, and never to a smaller one or a multiple of that, even where the two lattices match, so it usually meets the face at many different sites. The work of adhesion is the work to part them, or twice the metal's surface energy if that is less. The contact angle follows from it by the Young–Dupré equation.", "method": "r²SCAN+rVV10 with PAW at 450 eV, in the DFT code. The learned potential PET-MAD searched for the face's reconstruction and the film's placing, and DFT relaxed the lowest that it found, with the ceramic's lower half held and the film's outer layers rigid. There is no dipole correction. Each material's crystal and surface energy, and an insulator's band edges, were calculated once beforehand, and aren't among this design's timed runs.", "check_against_measurements": {"summary": "The work of adhesion was compared with published wetting, mostly read at second hand (Harding 1970, Ogino 1973, Li 1992, Gladkikh 2015, and others). Nearly all is of liquid drops, whose works were divided by 0.78, the median ratio of the liquids' measured tensions to the calculated surface energies. On 46 pairs, changes were 0.73 J/m² off, against 0.84 for predicting none, but changes of substrate alone were no better than predicting none, and Fe, Co and Ni on silica came out about 1 J/m² too low. So the least change is supported only for a change of metal. A single contact angle, fitted to all pairs, does better, at 0.60. Pairs that reacted in the laboratory were left out, though some are allowed here, such as Ti on MgO. The angle was not scored, and the height and the barrier are unchecked. Three pairs that were found later, on Y₂O₃ and BaTiO₃, were missed by 0.4 to 0.6 J/m², and leave those figures nearly as they are. Only 16 of the listed crystals were compared, so the rest are unchecked, as are films of Sb, Bi and compounds.", "properties": {"work of adhesion": {"bar": "missed, with an error in a change of 0.73 J/m² where at most 0.45 was allowed, and 73% of signs right where 80% were needed", "least_change_taken_as_resolved": "0.8 J/m²"}}, "failed": {"a work of adhesion's change between two substrates": "an error in a change of 0.68 J/m², against a bar of 0.45 and 0.60 for predicting no change"}}, "work_of_adhesion_J_per_m2": 0.57, "work_to_part_J_per_m2": 0.57, "work_to_part_before_sides_relax_J_per_m2": 0.75, "work_to_part_by_PET_MAD_J_per_m2": 0.41, "given_back_as_sides_relax_J_per_m2": {"film": 0.03, "ceramic": 0.15}, "contact_angle_degrees": 148, "metal_surface_energy_J_per_m2": 3.64, "ceramic_surface_energy_mean_of_both_faces_J_per_m2": 0.68, "first_layer_above_highest_ceramic_atom_angstrom": 2.29, "first_layer_to_nearest_ceramic_atom": {"Os–F": {"least_angstrom": 2.26, "mean_angstrom": 2.9, "film_atoms": 13, "film_atoms_near_the_least": 3, "near_means_within_angstrom": 0.35}, "Os–Y": {"least_angstrom": 3.57, "mean_angstrom": 3.86, "film_atoms": 13, "film_atoms_near_the_least": 7, "near_means_within_angstrom": 0.35}, "Os–O": {"least_angstrom": 4.16, "mean_angstrom": 4.37, "film_atoms": 13, "film_atoms_near_the_least": 11, "near_means_within_angstrom": 0.35}}, "in_the_top_angstrom_of_a_cell_of_the_bare_face": "1 F", "area_angstrom2": 86.9, "film_principal_strains": [0.0175, 0.0175], "angle_as_laid_between_film_shortest_in_plane_bond_and_face_shortest_repeat_degrees": 5.2, "k_mesh": [3, 3, 1], "electron_barrier_with_HSE06_edges_eV": 3.31, "ceramic_HSE06_gap_on_its_mesh_eV": 6.66, "barrier_range_over_the_middle_atoms_eV": 0.23, "barrier_definition": "The bulk's HSE06 conduction edge, lined up on the electrostatic potential at the slab's middle atoms, less the slab's r²SCAN+rVV10 Fermi level. The range is the span of those atoms' line-ups. That span is between single sites of a thin, relaxed slab, and isn't the mean's error. In 173 test designs the innermost atoms alone moved the mean by at most about 0.25 eV.", "bulk_HSE06_and_r2SCAN_edges_seconds_on_16_CPUs": 13, "crystals": ["YOF is indexed in R-3m, with a = 3.786 Å, c = 18.834 Å, as DFT relaxed it. It started from the Crystallography Open Database's entry 2106385, which PET-MAD relaxed first."], "structure_relaxed_by_PET_MAD": {"cell_angstrom": [[-1.893, 9.836, 0.0], [-7.572, -6.558, 0.0], [0.0, 0.0, 31.099]], "elements": ["F", "F", "F", "F", "F", "F", "F", "Y", "Y", "Y", "Y", "Y", "Y", "Y", "O", "O", "O", "O", "O", "O", "O", "O", "O", "O", "O", "O", "O", "O", "Y", "Y", "Y", "Y", "Y", "Y", "Y", "F", "F", "F", "F", "F", "F", "F", "F", "F", "F", "F", "F", "F", "F", "Y", "Y", "Y", "Y", "Y", "Y", "Y", "O", "O", "O", "O", "O", "O", "O", "O", "O", "O", "O", "O", "O", "O", "Y", "Y", "Y", "Y", "Y", "Y", "Y", "F", "F", "F", "F", "F", "F", "F", "Os", "Os", "Os", "Os", "Os", "Os", "Os", "Os", "Os", "Os", "Os", "Os", "Os", "Os", "Os", "Os", "Os", "Os", "Os", "Os", "Os", "Os", "Os", "Os", "Os", "Os", "Os", "Os", "Os", "Os", "Os", "Os", "Os", "Os", "Os", "Os", "Os", "Os", "Os", "Os", "Os", "Os", "Os", "Os", "Os", "Os", "Os", "Os", "Os", "Os", "Os", "Os"], "positions_angstrom": [[-7.573, -0.001, 5.5], [-5.68, 3.278, 5.5], [-3.787, 6.556, 5.5], [-5.68, -3.28, 5.5], [-3.787, -0.001, 5.5], [-1.894, 3.278, 5.5], [-1.894, 9.835, 5.5], [-5.68, 1.092, 6.562], [-3.786, 4.37, 6.562], [-1.894, 7.649, 6.562], [-3.786, -2.187, 6.562], [-1.894, 1.092, 6.562], [-7.572, -2.187, 6.562], [-7.572, 4.37, 6.562], [-3.787, 2.185, 7.126], [-1.894, 5.464, 7.126], [-7.573, 2.185, 7.126], [-1.894, -1.094, 7.126], [-7.573, -4.373, 7.126], [-5.68, -1.094, 7.126], [-5.68, 5.464, 7.126], [-5.679, 1.092, 8.813], [-3.786, 4.371, 8.813], [-1.893, 7.65, 8.813], [-3.786, -2.187, 8.813], [-1.893, 1.092, 8.813], [-7.572, -2.187, 8.813], [-7.572, 4.371, 8.813], [-3.786, 2.185, 9.375], [-1.893, 5.464, 9.375], [-7.572, 2.185, 9.375], [-1.893, -1.094, 9.375], [-7.572, -4.372, 9.375], [-5.679, -1.094, 9.375], [-5.679, 5.464, 9.375], [-7.572, 0.0, 10.426], [-5.679, 3.279, 10.426], [-3.786, 6.558, 10.426], [-5.679, -3.279, 10.426], [-3.786, 0.0, 10.426], [-1.893, 3.279, 10.426], [0.0, 0.0, 10.426], [-3.782, 2.199, 11.84], [-1.902, 5.458, 11.839], [-7.564, 2.182, 11.844], [-1.899, -1.094, 11.841], [-7.575, -4.363, 11.84], [-5.679, -1.094, 11.829], [-5.664, 5.458, 11.839], [-7.57, 0.008, 12.857], [-5.672, 3.27, 12.866], [-3.798, 6.558, 12.872], [-5.687, -3.278, 12.858], [-3.776, -0.01, 12.861], [-1.886, 3.288, 12.873], [-1.893, 9.839, 12.848], [-5.652, 1.076, 13.447], [-3.78, 4.371, 13.486], [-1.905, 7.641, 13.431], [-3.807, -2.198, 13.452], [-1.897, 1.106, 13.441], [-7.572, -2.163, 13.452], [-7.56, 4.374, 13.426], [-7.564, 0.046, 15.145], [-5.697, 3.243, 15.154], [-3.817, 6.591, 15.176], [-5.715, -3.29, 15.156], [-3.743, -0.039, 15.162], [-1.846, 3.283, 15.186], [-1.886, 9.837, 15.096], [-5.642, 1.072, 15.699], [-3.787, 4.368, 15.718], [-1.901, 7.664, 15.682], [-3.826, -2.208, 15.718], [-1.874, 1.092, 15.693], [-7.568, -2.137, 15.709], [-7.573, 4.358, 15.679], [-3.764, 2.171, 16.659], [-1.901, 5.537, 16.688], [-7.689, 2.224, 16.858], [-1.74, -0.992, 16.866], [-7.504, -4.531, 16.863], [-5.694, -1.082, 16.679], [-5.722, 5.408, 16.698], [-9.185, 4.905, 19.126], [-7.561, 7.13, 19.216], [-10.352, 7.386, 19.232], [-3.25, 9.118, 19.126], [-5.975, 9.396, 19.222], [-8.731, 9.63, 19.209], [-3.943, 16.412, 19.194], [-4.382, 11.694, 19.216], [-7.111, 11.914, 19.217], [-9.863, 12.143, 19.113], [-5.527, 14.18, 19.257], [-6.362, 4.605, 19.188], [-4.806, 6.851, 19.228], [-7.724, 5.512, 21.246], [-6.114, 7.795, 21.287], [-8.878, 8.046, 21.287], [-9.316, 3.252, 21.191], [-4.498, 10.056, 21.258], [-7.283, 10.317, 21.284], [-10.048, 10.581, 21.242], [-2.902, 12.32, 21.266], [-5.68, 12.58, 21.309], [-8.458, 12.839, 21.245], [-4.07, 14.862, 21.308], [-6.851, 15.11, 21.303], [-3.336, 7.552, 21.254], [-9.17, 4.85, 23.443], [-7.569, 7.119, 23.443], [-10.335, 7.372, 23.443], [-3.2, 9.137, 23.443], [-5.967, 9.389, 23.443], [-8.734, 9.642, 23.443], [-3.928, 16.451, 23.443], [-4.365, 11.659, 23.443], [-7.132, 11.912, 23.443], [-9.899, 12.164, 23.443], [-5.53, 14.181, 23.443], [-6.404, 4.597, 23.443], [-4.802, 6.867, 23.443], [-7.714, 5.522, 25.599], [-6.112, 7.792, 25.599], [-8.879, 8.044, 25.599], [-9.316, 3.252, 25.599], [-4.511, 10.062, 25.599], [-7.278, 10.314, 25.599], [-10.044, 10.566, 25.599], [-2.909, 12.332, 25.599], [-5.676, 12.584, 25.599], [-8.442, 12.836, 25.599], [-4.074, 14.854, 25.599], [-6.841, 15.106, 25.599], [-3.346, 7.54, 25.599]]}, "structure_relaxed_by_DFT": {"cell_angstrom": [[-1.893, 9.836, 0.0], [-7.572, -6.558, 0.0], [0.0, 0.0, 31.099]], "elements": ["F", "F", "F", "F", "F", "F", "F", "Y", "Y", "Y", "Y", "Y", "Y", "Y", "O", "O", "O", "O", "O", "O", "O", "O", "O", "O", "O", "O", "O", "O", "Y", "Y", "Y", "Y", "Y", "Y", "Y", "F", "F", "F", "F", "F", "F", "F", "F", "F", "F", "F", "F", "F", "F", "Y", "Y", "Y", "Y", "Y", "Y", "Y", "O", "O", "O", "O", "O", "O", "O", "O", "O", "O", "O", "O", "O", "O", "Y", "Y", "Y", "Y", "Y", "Y", "Y", "F", "F", "F", "F", "F", "F", "F", "Os", "Os", "Os", "Os", "Os", "Os", "Os", "Os", "Os", "Os", "Os", "Os", "Os", "Os", "Os", "Os", "Os", "Os", "Os", "Os", "Os", "Os", "Os", "Os", "Os", "Os", "Os", "Os", "Os", "Os", "Os", "Os", "Os", "Os", "Os", "Os", "Os", "Os", "Os", "Os", "Os", "Os", "Os", "Os", "Os", "Os", "Os", "Os", "Os", "Os", "Os", "Os"], "positions_angstrom": [[-7.573, -0.001, 5.5], [-5.68, 3.278, 5.5], [-3.787, 6.556, 5.5], [-5.68, -3.28, 5.5], [-3.787, -0.001, 5.5], [-1.894, 3.278, 5.5], [-1.894, 9.835, 5.5], [-5.68, 1.092, 6.562], [-3.786, 4.37, 6.562], [-1.894, 7.649, 6.562], [-3.786, -2.187, 6.562], [-1.894, 1.092, 6.562], [-7.572, -2.187, 6.562], [-7.572, 4.37, 6.562], [-3.787, 2.185, 7.126], [-1.894, 5.464, 7.126], [-7.573, 2.185, 7.126], [-1.894, -1.094, 7.126], [-7.573, -4.373, 7.126], [-5.68, -1.094, 7.126], [-5.68, 5.464, 7.126], [-5.679, 1.092, 8.813], [-3.786, 4.371, 8.813], [-1.893, 7.65, 8.813], [-3.786, -2.187, 8.813], [-1.893, 1.092, 8.813], [-7.572, -2.187, 8.813], [-7.572, 4.371, 8.813], [-3.786, 2.185, 9.375], [-1.893, 5.464, 9.375], [-7.572, 2.185, 9.375], [-1.893, -1.094, 9.375], [-7.572, -4.372, 9.375], [-5.679, -1.094, 9.375], [-5.679, 5.464, 9.375], [-7.572, 0.0, 10.426], [-5.679, 3.279, 10.426], [-3.786, 6.558, 10.426], [-5.679, -3.279, 10.426], [-3.786, 0.0, 10.426], [-1.893, 3.279, 10.426], [0.0, 0.0, 10.426], [-3.778, 2.207, 11.794], [-1.908, 5.454, 11.792], [-7.55, 2.178, 11.796], [-1.903, -1.105, 11.796], [-7.575, -4.357, 11.793], [-5.675, -1.094, 11.777], [-5.654, 5.45, 11.792], [-7.557, 0.019, 12.818], [-5.659, 3.266, 12.839], [-3.796, 6.554, 12.843], [-5.698, -3.285, 12.819], [-3.762, -0.023, 12.827], [-1.881, 3.291, 12.843], [-1.887, 9.835, 12.797], [-5.623, 1.067, 13.397], [-3.774, 4.373, 13.459], [-1.899, 7.636, 13.365], [-3.825, -2.217, 13.396], [-1.893, 1.107, 13.374], [-7.569, -2.14, 13.394], [-7.55, 4.368, 13.36], [-7.55, 0.086, 15.084], [-5.708, 3.223, 15.096], [-3.817, 6.626, 15.118], [-5.759, -3.315, 15.095], [-3.697, -0.074, 15.108], [-1.808, 3.272, 15.118], [-1.88, 9.834, 14.996], [-5.601, 1.063, 15.645], [-3.778, 4.369, 15.69], [-1.894, 7.673, 15.616], [-3.855, -2.243, 15.649], [-1.854, 1.09, 15.629], [-7.574, -2.102, 15.646], [-7.574, 4.34, 15.613], [-3.733, 2.168, 16.526], [-1.897, 5.542, 16.56], [-7.774, 2.273, 16.866], [-1.583, -0.903, 16.92], [-7.489, -4.685, 16.902], [-5.682, -1.09, 16.541], [-5.728, 5.401, 16.576], [-9.203, 4.903, 19.159], [-7.577, 7.138, 19.226], [-10.357, 7.387, 19.238], [-3.268, 9.111, 19.161], [-6.0, 9.388, 19.227], [-8.743, 9.626, 19.222], [-3.962, 16.397, 19.215], [-4.411, 11.703, 19.227], [-7.132, 11.902, 19.231], [-9.872, 12.141, 19.155], [-5.547, 14.176, 19.257], [-6.365, 4.605, 19.212], [-4.835, 6.856, 19.234], [-7.739, 5.516, 21.254], [-6.131, 7.791, 21.289], [-8.894, 8.046, 21.289], [-9.331, 3.251, 21.217], [-4.519, 10.057, 21.261], [-7.293, 10.313, 21.287], [-10.061, 10.576, 21.253], [-2.92, 12.325, 21.267], [-5.691, 12.579, 21.297], [-8.467, 12.836, 21.256], [-4.088, 14.857, 21.296], [-6.862, 15.106, 21.293], [-3.359, 7.544, 21.26], [-9.186, 4.849, 23.393], [-7.584, 7.119, 23.393], [-10.351, 7.371, 23.393], [-3.216, 9.136, 23.393], [-5.983, 9.389, 23.393], [-8.75, 9.641, 23.393], [-3.944, 16.451, 23.393], [-4.381, 11.658, 23.393], [-7.148, 11.911, 23.393], [-9.914, 12.163, 23.393], [-5.546, 14.181, 23.393], [-6.42, 4.597, 23.393], [-4.818, 6.866, 23.393], [-7.73, 5.521, 25.549], [-6.128, 7.791, 25.549], [-8.895, 8.044, 25.549], [-9.332, 3.252, 25.549], [-4.527, 10.061, 25.549], [-7.293, 10.313, 25.549], [-10.06, 10.566, 25.549], [-2.925, 12.331, 25.549], [-5.692, 12.583, 25.549], [-8.458, 12.836, 25.549], [-4.09, 14.853, 25.549], [-6.856, 15.106, 25.549], [-3.362, 7.539, 25.549]]}, "notes_on_the_results": {"warnings": ["The ceramic's top, from which the height is taken, is at its highest F, and 0.20 Å above the bare face's. Of the atoms in its outer 1 Å, 3 of 7 F have risen by 0.15 to 0.21 Å and 4 of 7 F have sunk by 0.14 to 0.18 Å."]}, "run_times": ["search of a film's placings with PET-MAD (136 atoms): 90 s on 16 vCPUs (AMD EPYC).", "r²SCAN+rVV10 relaxation of a slab, 5 runs (52 to 136 atoms): 55 to 346 s each on 16 vCPUs (AMD EPYC, Intel Xeon).", "r²SCAN+rVV10 levels of a slab (136 atoms): 283 s on 16 vCPUs (Intel Xeon)."]}